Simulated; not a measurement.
{"formula": "AgBiSe2", "space_group": "I4_1/amd", "property": "relaxed structure and formation energy", "method": {"name": "r²SCAN+rVV10", "program": "dft"}, "notes": ["A learned potential took the relaxation's first steps, and DFT finished it. No distortion of lower symmetry was looked for, except any that an order of spins or orbitals brings, so the crystal may be unstable against one.", "The hull is built from a list of measured and predicted phases of these elements, in the same method. Most of those were relaxed by a learned potential and then loosely by DFT, which in a few left the potential's cell as it was.", "In our tests the cohesive energies of 22 transition metals missed by 0.4 eV per atom on average, and a compound carries its elements' errors in proportion.", "Without spin–orbit coupling, which lowers free atoms of Tl, Pb, Bi and Po, the cohesive energy is too high.", "The formation energy is relative to fcc Ag, rhombohedral Bi and trigonal Se.", "The relaxed crystal is itself among the listed phases, one from the Materials Project.", "r²SCAN+rVV10 puts Cu's and Ag's filled d levels too high, so such a compound's gap is typically 0.6 to 1.1 eV too narrow, and can close."], "caution": "Some of these results are doubtful; see the notes after them.", "structure": {"origin_choice": 2, "cell": {"a": 5.792, "c": 11.713}, "sites": [["Ag", "4a", 0, 0.75, 0.125], ["Bi", "4b", 0, 0.25, 0.375], ["Se", "8e", 0, 0.25, 0.124]], "relaxed_in": "r²SCAN+rVV10", "before_relaxation": {"source": "a calculated one from the Materials Project", "space_group": "I4_1/amd", "origin_choice": 2, "cell": {"a": 5.862, "c": 11.883}, "sites": [["Ag", "4a", 0, 0.75, 0.125], ["Bi", "4b", 0, 0.25, 0.375], ["Se", "8e", 0, 0.25, 0.1246]]}}, "values": {"formation_energy_eV_per_atom": -0.284, "energy_above_hull_meV_per_atom": 46, "cohesive_energy_eV_per_atom": 3.06, "band_gap_eV": 0.07, "gap_is_direct": true, "least_direct_gap_eV": 0.07, "density_g_per_cm3": 8.03, "volume_Å3_per_atom": 24.56, "magnetic_order": "none", "formation_energy_with_spin_orbit_eV_per_atom": -0.231, "band_gap_with_spin_orbit_eV": 0.0, "states_at_fermi_level_with_spin_orbit_per_eV_per_atom": null, "dimensions_of_bonding": 3, "is_polar": false, "nearest_neighbours_Å": {"Ag–Se": 2.9, "Bi–Se": 2.9}, "neighbours": {"Ag": "6 Se (4 at 2.90 and 2 at 2.92 Å) [AgSe₆ octahedron]", "Bi": "6 Se (4 at 2.90 and 2 at 2.94 Å) [BiSe₆ octahedron]", "Se": "3 Ag (2 at 2.90 and 1 at 2.92 Å) and 3 Bi (2 at 2.90 and 1 at 2.94 Å)"}, "lowest_mixture_of_other_formulas": [{"formula": "AgBi3Se5", "space_group": "C2/m", "share_of_atoms": 0.75, "formation_energy_eV_per_atom": -0.386, "structure_is_by_analogy": true}, {"formula": "Ag2Se", "space_group": "P2_12_12_1", "share_of_atoms": 0.25, "formation_energy_eV_per_atom": -0.125, "structure_is_from": "the Materials Project"}], "energy_above_that_mixture_meV_per_atom": 37}, "measured": ["Measured on AgBiSe2 (P-3m1): band gap 0.6 eV (at an unstated temperature).", "Measured on AgBiSe2 (P-3m1): density 7.95 g/cm³ (300 K, X-ray density).", "Measured on AgBiSe2 (room-temperature phase, hexagonal, P-3m1): density 7.94 g/cm³ (298 K, X-ray).", "Measured on AgBiSe2 (P-3m1): formation enthalpy -94.1 kJ/mol (298 K, EMF).", "Measured on AgBiSe2 (R-3m): volume 24.77 Å³/atom (diffraction)."], "notes_on_the_results": {"notes": ["The values with spin–orbit coupling rest on a further run, with no atom moved. All the others leave it out. In our tests on four compounds of Pb, formation energies lay 0.12 eV per atom below measured enthalpies on average without the coupling, and 0.03 below with it. Its states at the Fermi level have no value with spin–orbit coupling, since the mesh of k-points doesn't resolve so few.", "With a gap as narrow as this crystal's, r²SCAN+rVV10 can put the wrong valley lowest, as it does in Ge.", "Through its 6 Se, Ag shares edges with 4 Ag and 8 Bi, and corners with 4 Ag (Ag–Se–Ag 180°) and 2 Bi. Through its 6 Se, Bi shares edges with 8 Ag and 4 Bi, and corners with 2 Ag and 4 Bi (Bi–Se–Bi 180°).", "The crystal lies 46 meV per atom above another structure of this formula, one from the Materials Project in space group R-3m. That structure has a formation energy of −0.330 eV per atom and 24.5 Å³ per atom, and is listed with 4 atoms in its primitive cell. On its own mesh of k-points, that structure's gap is 0.5 eV in r²SCAN+rVV10 (a full calculation, which looks between those k-points, may find it up to 1 eV narrower, or closed).", "No moments survive from a start with parallel spins.", "The band gap is direct, at a point near k = (0.54, 0.46, 0.26). Here k is in the reciprocal axes of the conventional cell.", "With spin–orbit coupling it has no gap, as the valence and conduction bands touch."], "on_the_method": {"known_error": "On compounds with a large volume per atom in our tests, it missed measured formation enthalpies by 0.06 eV per atom and volumes by 1.7% on average. Its competing phases and elements may have used any of our builds. Put on one zero, their energies agreed within 0.13 meV per atom in nine of ten, but about one magnetic run in fifty ended in another state."}}, "run_times": {"relaxation_and_ground_state": ["The learned potential PET-MAD, first guess at the structure, which DFT may not use (8 atoms): 14 s on 4 vCPUs (AMD EPYC).", "r²SCAN+rVV10 single point, 4 runs (8 atoms): from 6 s (75 k-points, spin-polarised) to 10 s (256 k-points) on 4 vCPUs, summing to 32 s.", "r²SCAN+rVV10 relaxation (8 atoms, 5×5×5 k-mesh, 5 steps): 13 s on 4 vCPUs (AMD EPYC).", "r²SCAN+rVV10 relaxation (8 atoms, 200 k-points, 4 steps): 10 s on 16 vCPUs (AMD EPYC).", "r²SCAN+rVV10 single point with band energies, 6 runs (8 atoms, 147 k-points): from 14 s (bands at 47 k-points) to 22 s (bands at 51 k-points) on 4 vCPUs, summing to 96 s.", "r²SCAN+rVV10+SOC single point with band energies, 2 runs (8 atoms, 75 k-points): 7 s (bands at 12 k-points) and 32 s (with a search for the band edges over many further k-points) on 16 vCPUs (AMD EPYC).", "r²SCAN+rVV10+SOC single point with density of states (8 atoms, 5×5×5 k-mesh, 10×10×10 k-mesh for the density of states): 61 s on 16 vCPUs (AMD EPYC).", "Together these used 40 vCPU-minutes."]}}